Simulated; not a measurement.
{"formula": "PbPmInBr6", "space_group": "P-31c", "property": "effective masses", "method": {"name": "r²SCAN+rVV10 without spin–orbit coupling or phonons, as the bare bands' conductivity masses, averaged over each edge's carriers at 300 K", "program": "Our DFT code and BoltzTraP2 26.3.1", "known_error": "Without spin–orbit coupling, masses in compounds of Tl, Pb, Bi, Po or At can be far off, and in our tests on two lead chalcogenides were about four times the measured ones or more."}, "notes": ["A carrier's mass is the harmonic mean over directions.", "The distance to the next band is the least at one k-point, among the states within 0.1 eV of the edge.", "Spin–orbit coupling on its heavy atoms can change the masses markedly.", "Real 4f levels, which are left out, can lie within the gap, and then take the place of a band edge.", "The remaining notes are on the crystal's structure and ground state.", "Pm is calculated as trivalent, with its 4f electrons held in the core, so their moment and levels are left out. Its PAW file is pslibrary's, regenerated with an added f projector that was set by agreement with VASP.", "The gap in r²SCAN+rVV10 is usually too narrow, but the 4f levels that are left out, above all Pr's and Tb's, can really lie inside a wide gap, and make the real one narrower still.", "With spin–orbit coupling a gap in r²SCAN+rVV10 is usually too narrow, so it needn't be nearer the real one than the gap without.", "The ground state's values with spin–orbit coupling are our DFT code's without it, plus the changes that VASP finds in r²SCAN, since our DFT code can't add it with our PAW files that hold 4f electrons in the core."], "caution": "The crystal's structure or ground state is in some doubt; see the notes after the results.", "values": {"electron_mass_mₑ": 2.2, "electron_masses_by_direction_mₑ": {"in the ab plane": 2.7, "along c": 1.5}, "electron_density_of_states_mass_mₑ": 4.9, "effective_density_of_conduction_states_at_300_K_per_cm3": 2.7e+20, "conduction_bottom_at": "M", "distance_to_the_next_conduction_band_eV": 0.0, "hole_mass_mₑ": 1.4, "hole_masses_by_direction_mₑ": {"in the ab plane": 1.0, "along c": 4.8}, "hole_density_of_states_mass_mₑ": 1.4, "effective_density_of_valence_states_at_300_K_per_cm3": 4.2e+19, "valence_top_at": "Γ", "distance_to_the_next_valence_band_eV": 0.0}, "structure": {"cell": {"a": 7.615, "c": 13.401}, "sites": [["Pb", "2c", "1/3", "2/3", 0.25], ["Pm", "2d", "2/3", "1/3", 0.25], ["In", "2b", 0, 0, 0], ["Br", "12i", 0.0143, 0.3704, 0.626]], "relaxed_in": "r²SCAN+rVV10", "starting_structure": "a calculated one from the Alexandria database"}, "ground_state": {"method": "r²SCAN+rVV10", "program": "our DFT code", "energy_above_hull_meV_per_atom": 59, "magnetic_order_without_4f_moments": "none"}, "notes_on_the_results": {"notes": ["The remaining notes are on the crystal's structure and ground state.", "The ground state's band edges weren't searched for again with spin–orbit coupling, so its gap with that may be too wide."]}, "run_times": {"this_property": ["Our DFT code, r²SCAN+rVV10 single point with band energies, 6 runs (18 atoms, 18 k-points): from 9 s (bands at 12 k-points) to 2.1 min (bands at 320 k-points) on 16 vCPUs (Intel Xeon), summing to 5.7 min.", "BoltzTraP2, band interpolation and Boltzmann transport (18 atoms, 11 bands, 517 irreducible k-points): 10 s on 4 vCPUs (AMD EPYC).", "Together these used 91 vCPU-minutes."]}}